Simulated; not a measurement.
{"formula": "AcOs2Si2", "space_group": "I4/mmm", "property": "electric field gradients and quadrupole couplings", "method": {"name": "r²SCAN", "program": "dft", "known_error": "These runs use's own PAW data, which differ from the ground state's."}, "notes": ["The gradients are for atoms at rest. Vzz is the tensor's principal value of largest size. A coupling is the size of eQVzz/h, for the isotope's tabulated quadrupole moment Q (Stone, IAEA, INDC(NDS)-0833, 2021).", "Spin–orbit coupling is left out, which can move the gradients at and beside Os. In our tests it moved some heavy elements' by next to nothing, and Bi's in Bi₂Se₃ by over half.", "We haven't compared a gradient at Ac and Os with measurement, so the known error doesn't cover it."], "caution": "Some of these results are doubtful; see the notes after them.", "values": {"sites": {"Ac": {"Vzz_1e21_V_per_m2": -47.8, "asymmetry": 0.0}, "Os": {"Vzz_1e21_V_per_m2": 20.4, "asymmetry": 0.0, "Vzz_axis": "along c", "isotope": "189Os", "quadrupole_coupling_size_MHz": 425, "highest_NQR_line_MHz": 213}, "Si": {"Vzz_1e21_V_per_m2": 3.48, "asymmetry": 0.0}}}, "structure": {"cell": {"a": 4.27, "c": 10.436}, "sites": [["Ac", "2a", 0, 0, 0], ["Os", "4d", 0, 0.5, 0.25], ["Si", "4e", 0, 0, 0.3535]], "relaxed_in": "r²SCAN", "starting_structure": "a calculated one from the Alexandria database"}, "ground_state": {"method": "r²SCAN", "program": "dft", "energy_above_hull_meV_per_atom": 0, "magnetic_order": "none"}, "notes_on_the_results": {"notes": ["By Löwdin's projections in the DFT code, Os's d orbitals hold 7.24 electrons, and dxy + dx²−y² − (dxz + dyz)/2 − dz² is −0.22, with z along the axis of Vzz. These counts move charge from anions to cations, so they compare only between sites with like neighbours, and to about 0.03 electron. A positive imbalance makes Vzz more positive, but uneven p orbitals, which aren't counted, often outweigh it.", "At Ac and Si, a coarser mesh of k-points may change the gradient by up to a quarter, or by 0.04 × 10²¹ V/m² where it is small."]}, "run_times": {"this_property": ["r²SCAN single point with electric field gradients (5 atoms, 4,096 k-points): 24 s on 4 vCPUs (Intel Xeon).", "r²SCAN single point with electric field gradients on a coarser k-mesh as a check (5 atoms, 1,944 k-points): 13 s on 4 vCPUs (Intel Xeon).", "r²SCAN single point (5 atoms, 972 k-points): 21 s on 4 vCPUs (Intel Xeon).", "Together these used 3.9 vCPU-minutes."]}}